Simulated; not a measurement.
{"formula": "SbTeSe4", "space_group": "P2/m", "property": "electric field gradients and quadrupole couplings", "method": {"name": "r²SCAN+rVV10", "program": "dft", "known_error": "In our tests on 74 crystals, 83 quadrupole couplings of various elements lay typically 10% from the measured ones, and within 25% four times in five, though small ones can be far off."}, "notes": ["The gradients are for atoms at rest. Vzz is the tensor's principal value of largest size. A coupling is the size of eQVzz/h, for the isotope's tabulated quadrupole moment Q (Stone, IAEA, INDC(NDS)-0833, 2021). A site's number counts its element's sites in the structure's order.", "Spin–orbit coupling is left out, which can move the gradients at and beside Sb and Te. In our tests it moved some heavy elements' by next to nothing, and Bi's in Bi₂Se₃ by over half."], "caution": "Some of these results are doubtful; see the notes after them.", "structure": {"cell": {"a": 6.763, "b": 3.866, "c": 6.637, "beta": 110.94}, "sites": [["Sb", "1a", 0, 0, 0], ["Te", "1e", 0.5, 0.5, 0], ["Se", "2m", 0.2365, 0, 0.7294], ["Se", "2n", 0.2613, 0.5, 0.2702]], "relaxed_in": "r²SCAN+rVV10", "starting_structure": "a calculated one from the Alexandria database"}, "values": {"sites": {"Sb": {"Vzz_1e21_V_per_m2": 2.02, "asymmetry": 0.63, "Vzz_axis": "at 58° to its shortest bond (to Se)", "isotope": "121Sb", "quadrupole_coupling_size_MHz": 26.5, "highest_NQR_line_MHz": 7.45}, "Te": {"Vzz_1e21_V_per_m2": 3.59, "asymmetry": 0.15}, "Se1": {"Vzz_1e21_V_per_m2": 4.45, "asymmetry": 0.82}, "Se2": {"Vzz_1e21_V_per_m2": -3.29, "asymmetry": 0.96}}}, "ground_state": {"method": "r²SCAN+rVV10", "program": "dft", "energy_above_hull_meV_per_atom": 39, "magnetic_order": "none"}, "notes_on_the_results": {"notes": ["By Löwdin's projections, Sb's p orbital along the axis of Vzz holds 0.82 electrons, and the two across it 0.86 each on average. These counts move charge from anions to cations, so they compare only between sites with like neighbours, and to about 0.03 electron. In our tests an imbalance of under 0.2 electron followed the gradient poorly.", "At Te, Se1 and Se2, a coarser mesh of k-points may change the gradient by up to a quarter, or by 0.04 × 10²¹ V/m² where it is small.", "Where the asymmetry is near 1, Vzz's sign and axis say little."]}, "run_times": {"this_property": ["r²SCAN+rVV10 single point with electric field gradients, 2 runs (6 atoms): 11 s (1,170 k-points) and 21 s (2,376 k-points) on 16 vCPUs (AMD EPYC).", "r²SCAN+rVV10 single point (6 atoms, 560 k-points): 10 s on 16 vCPUs (AMD EPYC).", "Together these used 11 vCPU-minutes."]}}